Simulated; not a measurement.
{"material": "amorphous SiO₂/largely crystalline HfO₂ with an oxide layer of 50% Ag and 50% Ge", "family": "dipole layers between amorphous silica and largely crystalline hafnia", "design": {"dopant": "Ag", "codopant": "Ge", "share": 50}, "added_cations_1e14_per_cm2": {"Ag": 3.63, "Ge": 3.63}, "method": "Learned potentials made this structure. NEP89 quenched the two films, and PET-MAD relaxed them, and then, with every mass set to 25 u, melted the middle of the stack at 5000 K, held it at 3200 K for 4.5 ps, cooled it to 1400 K in 9 ps and then to 100 K, and relaxed it. r²SCAN at 500 eV (PAW, Γ point, dipole correction) then relaxed it for up to 12 steps, towards 0.12 eV/Å. Atoms tagged 0 stayed where the potentials put them, and those tagged 2 moved as one body. The undoped stacks' and crystalline oxides' values were calculated beforehand in the DFT code, with the same PAW files. A threshold shift is the vacuum step of a blank, which is the same stack with a layer of HfO₂, less this stack's.", "check_against_measurements": "This method missed its check: for six elements, differences between mean shifts were 0.32 V off, where 0.25 was allowed and predicting no change gives 0.44. That supports a large change's direction, and not its size. The other quantities are unchecked. No measured shift was compared for Ag. No measured shift was compared for Ge.", "limits": "There is no silicon channel, gate metal or fixed charge, and the layer was put at the interface by hand. The potentials have no explicit long-range electrostatics. PET-MAD's energies favour large dipoles more than r²SCAN's do, so it probably exaggerates differences between layers. The slab's free faces can set its gap. The melt's height is fixed by an assumed volume for each oxide, which the added thickness mostly repeats.", "note": "This is one small glass. Its step scatters from glass to glass by 0.6 to 1.2 V, depending on the layer, so only the mean of many is a prediction. A state's shares are as the DFT code divides it among the atoms, and another division would give other shares.", "zero_of_the_shifts": "The blank only adds HfO₂ to HfO₂, which should shift nothing, yet its vacuum step lies 0.26 ± 0.05 V from that of the stack with no layer, for an unknown cause. So the zero of these shifts is unsure by about that much, and those from the blank were mostly more negative than the measured ones.", "threshold_shift_of_all_cells_V": {"mean": -0.768, "standard_error": 0.079, "cells": 123, "mean_from_the_stack_with_no_layer": -0.512}, "r2SCAN": {"vacuum_step_hafnia_less_silica_eV": -1.014, "slab_gap_eV": 2.934, "highest_filled_state_shares": {"O": 0.37, "Si": 0.01, "Hf": 0.01, "Ag": 0.6, "Ge": 0.01}, "lowest_empty_state_shares": {"O": 0.53, "Si": 0.03, "Hf": 0.05, "Ag": 0.28, "Ge": 0.12}, "threshold_shift_V": -0.63, "largest_force_left_eV_per_angstrom": 0.605, "dopants": {"Ag": {"effective_coordination_number": 2.91, "oxygen_bond_angstrom": 2.302, "share_of_its_oxygens_on_Si": 0.45, "share_of_its_oxygens_on_Hf": 0.55}, "Ge": {"effective_coordination_number": 3.96, "oxygen_bond_angstrom": 1.761, "share_of_its_oxygens_on_Si": 0.29, "share_of_its_oxygens_on_Hf": 0.57}}, "Si_O_Si_bridges": 44, "oxygens_on_one_Si": 7, "O_O_bonds": 0}, "structure_from_the_learned_potentials": {"cell_angstrom": [10.5, 10.5, 28.0], "elements": "O Si Si O O Si Si O O Si O O Si O O O O O Si O O O O O O O O O Si O O Si O O O Si Si O O O Si O O O Si O O Si O O Si Si Si O Si O O O O Si O O Si Si Si O Si Si O O O O O O Hf O Hf Hf O O O O Hf Hf O Hf O O O O O O Hf Hf O O Hf Hf O O Hf O O Hf Hf O O O O Hf Hf O O Hf O O Hf O O O O O Hf O O Hf O Hf O Hf O O O O Hf O O O Hf O O O O Hf O Ag Ag Ge Ge Ag O O O Ge O O Ge Ag O O O O", "tags": "011101000001011010001111010101010000000011110111101000111001010111011001112211222121221112221211221122122221111211211122121212111222221211221121111111111111111111", "positions_angstrom": [[0.079, 10.281, 7.36], [6.693, 3.13, 12.744], [7.046, 6.001, 11.536], [1.094, 3.425, 9.509], [1.404, 2.57, 7.156], [6.327, 3.487, 8.64], [5.028, 10.358, 6.724], [2.867, 2.865, 5.046], [10.083, 4.404, 7.379], [9.795, 4.608, 5.768], [2.537, 8.238, 8.128], [7.324, 4.421, 11.978], [1.362, 2.436, 5.534], [9.089, 9.052, 11.349], [4.427, 0.299, 10.629], [9.0, 10.304, 5.201], [7.744, 6.957, 10.362], [5.268, 10.115, 8.303], [1.043, 3.939, 7.956], [8.203, 4.44, 5.417], [8.635, 9.096, 8.812], [5.44, 6.192, 11.482], [1.63, 2.061, 12.01], [0.819, 9.037, 9.881], [4.459, 1.349, 6.42], [0.514, 10.355, 12.305], [0.972, 0.906, 5.144], [4.538, 8.145, 9.924], [0.024, 10.211, 5.722], [1.793, 4.61, 11.646], [4.045, 9.175, 6.191], [4.754, 1.889, 10.576], [6.815, 3.069, 7.2], [0.403, 8.743, 5.201], [2.076, 5.134, 7.561], [9.358, 0.05, 8.412], [3.682, 5.298, 7.783], [0.218, 3.483, 5.007], [10.279, 6.094, 5.318], [7.656, 1.917, 5.081], [4.222, 6.687, 10.554], [0.415, 6.592, 12.555], [5.84, 3.438, 14.061], [3.463, 2.829, 10.458], [0.621, 7.326, 5.941], [3.922, 5.584, 9.367], [5.716, 2.254, 11.798], [5.195, 9.6, 9.828], [6.67, 9.446, 10.49], [2.228, 7.192, 5.73], [10.39, 9.924, 10.876], [4.264, 2.882, 5.892], [7.805, 0.562, 5.946], [8.265, 0.832, 7.491], [1.056, 1.126, 13.237], [5.628, 2.191, 9.233], [6.649, 4.773, 9.375], [6.435, 10.212, 5.942], [4.238, 3.925, 7.149], [1.466, 6.197, 11.439], [4.31, 6.599, 7.029], [1.038, 6.512, 9.857], [3.308, 7.849, 6.739], [1.945, 3.205, 10.902], [1.118, 7.795, 8.846], [9.865, 0.633, 9.852], [7.058, 3.302, 5.629], [8.006, 8.553, 10.227], [2.95, 6.895, 11.532], [5.545, 3.432, 5.012], [0.199, 7.421, 7.526], [6.03, 5.968, 14.92], [9.704, 7.367, 19.258], [6.915, 3.792, 19.047], [4.204, 3.911, 21.467], [0.323, 3.914, 22.941], [5.643, 9.351, 18.827], [3.175, 7.61, 17.479], [5.62, 5.666, 20.984], [3.09, 5.66, 21.179], [2.764, 0.409, 22.989], [8.277, 7.655, 15.373], [6.868, 2.16, 22.567], [0.566, 5.732, 18.858], [8.342, 5.661, 21.179], [6.869, 9.159, 22.567], [3.924, 2.1, 17.558], [1.652, 0.612, 18.595], [9.764, 5.612, 17.253], [8.014, 7.409, 22.991], [5.573, 3.914, 22.939], [5.617, 2.164, 20.982], [2.921, 3.938, 17.656], [1.619, 9.158, 22.569], [4.508, 5.701, 17.337], [9.629, 4.039, 19.271], [1.619, 5.66, 22.57], [4.206, 7.411, 21.468], [3.83, 4.057, 15.55], [2.065, 9.276, 17.009], [1.619, 2.16, 22.567], [0.323, 0.413, 22.94], [4.619, 9.012, 17.227], [9.456, 3.911, 21.467], [9.455, 7.412, 21.467], [0.322, 7.415, 22.943], [0.368, 2.164, 20.984], [8.392, 0.708, 15.559], [9.246, 2.161, 17.594], [8.706, 7.41, 17.369], [5.755, 5.525, 18.93], [3.091, 9.16, 21.179], [1.984, 5.716, 17.377], [8.361, 4.052, 17.551], [8.014, 0.409, 22.99], [7.857, 2.065, 13.202], [8.524, 0.201, 17.535], [6.806, 0.672, 18.431], [2.764, 7.407, 22.992], [3.09, 2.162, 21.178], [7.284, 5.966, 17.736], [8.341, 9.161, 21.179], [2.61, 0.793, 16.547], [2.765, 3.91, 22.993], [1.62, 3.869, 19.158], [9.455, 0.411, 21.466], [4.51, 0.425, 19.426], [5.546, 2.184, 18.787], [7.445, 8.824, 18.052], [4.204, 0.411, 21.466], [5.572, 0.415, 22.94], [0.37, 5.665, 20.985], [8.341, 2.162, 21.177], [5.572, 7.414, 22.942], [0.727, 9.302, 18.775], [0.369, 9.164, 20.983], [1.786, 7.578, 19.021], [9.892, 9.162, 17.241], [6.87, 5.66, 22.569], [5.62, 9.164, 20.984], [4.692, 7.409, 19.284], [6.283, 2.959, 16.803], [8.015, 3.91, 22.992], [0.405, 2.217, 18.801], [10.414, 2.047, 13.916], [3.747, 9.334, 14.462], [9.895, 8.18, 13.762], [6.882, 7.394, 14.318], [4.441, 5.753, 15.531], [9.852, 5.174, 13.945], [4.347, 3.991, 19.279], [1.915, 0.537, 14.483], [8.762, 3.744, 15.423], [5.124, 2.709, 15.496], [7.649, 6.765, 12.864], [5.887, 8.738, 13.972], [8.87, 2.155, 14.708], [6.897, 0.005, 13.376], [3.361, 7.088, 15.413], [1.521, 2.513, 16.915], [4.307, 1.202, 15.265], [9.696, 0.335, 19.304]]}, "structure_after_r2SCAN": {"cell_angstrom": [10.5, 10.5, 28.0], "elements": "O Si Si O O Si Si O O Si O O Si O O O O O Si O O O O O O O O O Si O O Si O O O Si Si O O O Si O O O Si O O Si O O Si Si Si O Si O O O O Si O O Si Si Si O Si Si O O O O O O Hf O Hf Hf O O O O Hf Hf O Hf O O O O O O Hf Hf O O Hf Hf O O Hf O O Hf Hf O O O O Hf Hf O O Hf O O Hf O O O O O Hf O O Hf O Hf O Hf O O O O Hf O O O Hf O O O O Hf O Ag Ag Ge Ge Ag O O O Ge O O Ge Ag O O O O", "tags": "011101000001011010001111010101010000000011110111101000111001010111011001112211222121221112221211221122122221111211211122121212111222221211221121111111111111111111", "positions_angstrom": [[0.079, 10.281, 7.36], [6.807, 3.297, 12.31], [7.029, 6.049, 11.222], [1.063, 3.499, 9.506], [1.404, 2.57, 7.156], [5.927, 3.636, 8.387], [5.028, 10.358, 6.724], [2.867, 2.865, 5.046], [10.083, 4.404, 7.379], [9.795, 4.608, 5.768], [2.537, 8.238, 8.128], [7.331, 4.444, 11.276], [1.362, 2.436, 5.534], [9.075, 8.983, 11.257], [4.379, 0.306, 10.597], [9.0, 10.304, 5.201], [7.655, 7.004, 10.051], [5.268, 10.115, 8.303], [1.043, 3.939, 7.956], [8.203, 4.44, 5.417], [8.657, 9.092, 8.713], [5.427, 6.205, 11.369], [1.136, 2.286, 11.971], [0.834, 9.09, 9.845], [4.459, 1.349, 6.42], [0.468, 10.368, 12.267], [0.972, 0.906, 5.144], [4.558, 8.165, 9.857], [0.024, 10.211, 5.722], [1.746, 4.764, 11.662], [4.045, 9.175, 6.191], [4.659, 1.909, 10.544], [6.815, 3.069, 7.2], [0.403, 8.743, 5.201], [2.076, 5.134, 7.561], [9.358, 0.05, 8.412], [3.682, 5.298, 7.783], [0.218, 3.483, 5.007], [10.279, 6.094, 5.318], [7.656, 1.917, 5.081], [4.189, 6.731, 10.492], [0.496, 6.914, 12.509], [6.023, 3.855, 13.589], [3.329, 2.801, 10.725], [0.621, 7.326, 5.941], [3.686, 5.631, 9.386], [5.806, 2.209, 11.634], [5.201, 9.622, 9.821], [6.702, 9.519, 10.397], [2.228, 7.192, 5.73], [10.35, 9.906, 10.845], [4.264, 2.882, 5.892], [7.805, 0.562, 5.946], [8.265, 0.832, 7.491], [0.915, 1.196, 13.164], [5.318, 2.358, 9.115], [6.081, 5.077, 8.84], [6.435, 10.212, 5.942], [4.238, 3.925, 7.149], [1.492, 6.355, 11.424], [4.31, 6.599, 7.029], [1.022, 6.573, 9.854], [3.308, 7.849, 6.739], [1.805, 3.34, 10.949], [1.113, 7.829, 8.83], [9.825, 0.634, 9.853], [7.058, 3.302, 5.629], [7.989, 8.583, 10.102], [2.98, 7.019, 11.522], [5.545, 3.432, 5.012], [0.199, 7.421, 7.526], [5.992, 6.424, 14.588], [9.517, 8.045, 18.645], [6.761, 4.469, 18.551], [4.012, 4.586, 20.859], [0.13, 4.589, 22.334], [5.378, 10.043, 18.253], [2.94, 8.132, 16.922], [5.427, 6.341, 20.376], [2.898, 6.336, 20.571], [2.572, 1.085, 22.382], [8.126, 8.257, 14.792], [6.676, 2.835, 21.96], [0.387, 6.322, 18.241], [8.149, 6.336, 20.571], [6.676, 9.834, 21.96], [3.898, 2.738, 16.911], [1.544, 1.09, 18.005], [9.567, 6.261, 16.644], [7.821, 8.084, 22.383], [5.381, 4.589, 22.331], [5.425, 2.839, 20.374], [2.744, 4.482, 17.02], [1.427, 9.833, 21.961], [4.32, 6.26, 16.768], [9.461, 4.67, 18.663], [1.426, 6.335, 21.962], [4.013, 8.086, 20.86], [3.786, 4.593, 14.911], [1.712, 9.651, 16.421], [1.426, 2.835, 21.959], [0.131, 1.089, 22.333], [4.139, 10.021, 16.685], [9.264, 4.586, 20.859], [9.263, 8.087, 20.86], [0.13, 8.09, 22.336], [0.176, 2.84, 20.376], [7.734, 1.353, 15.214], [9.116, 2.735, 17.006], [8.465, 8.041, 16.792], [5.57, 6.145, 18.339], [2.899, 9.835, 20.571], [1.806, 6.314, 16.742], [8.192, 4.664, 17.005], [7.822, 1.084, 22.382], [8.097, 2.412, 12.751], [8.27, 0.8, 17.09], [6.654, 1.274, 18.13], [2.571, 8.083, 22.384], [2.898, 2.838, 20.57], [7.111, 6.59, 17.2], [8.148, 9.836, 20.571], [2.759, 1.068, 16.13], [2.572, 4.585, 22.385], [1.452, 4.498, 18.543], [9.262, 1.087, 20.858], [4.278, 1.13, 18.831], [5.426, 2.867, 18.238], [7.099, 9.45, 17.36], [4.012, 1.086, 20.858], [5.38, 1.09, 22.332], [0.177, 6.34, 20.377], [8.148, 2.837, 20.57], [5.38, 8.089, 22.335], [0.499, 9.835, 18.176], [0.177, 9.839, 20.375], [1.605, 8.112, 18.488], [9.608, 9.804, 16.655], [6.677, 6.335, 21.961], [5.427, 9.839, 20.376], [4.487, 8.111, 18.586], [6.227, 3.624, 16.324], [7.822, 4.585, 22.384], [0.32, 2.773, 18.148], [10.304, 1.745, 14.23], [3.864, 9.824, 13.629], [10.248, 8.504, 13.897], [6.854, 7.686, 13.719], [4.331, 6.302, 14.962], [9.891, 5.583, 13.755], [4.167, 4.609, 18.696], [2.118, 0.728, 14.146], [8.713, 4.212, 14.937], [5.101, 3.26, 14.986], [7.72, 6.678, 12.566], [5.792, 8.852, 13.044], [8.743, 2.555, 14.404], [6.6, 0.382, 13.504], [3.32, 7.694, 14.861], [1.463, 3.04, 16.417], [4.412, 1.696, 14.737], [9.572, 0.96, 18.727]]}, "run_times": ["melt and quench of 2 cells with the learned potential PET-MAD, 64 runs (162 atoms): 2,078 to 6,622 s each on 4 vCPUs (AMD EPYC, Intel Xeon).", "r²SCAN relaxation, 127 runs (162 atoms): 109 to 910 s each on 16 vCPUs (AMD EPYC, Intel Xeon).", "HSE06 single point, 3 runs (162 atoms): 580 to 706 s each on 16 vCPUs (AMD EPYC)."]}